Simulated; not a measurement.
{"formula": "Fe3O3(PO4)", "space_group": "R3m", "property": "core-level binding energy in X-ray photoemission", "of": {"line": "O 1s"}, "method": {"name": "r²SCAN+U (U = 2.5 eV on Fe) without the valence electrons' spin–orbit coupling, with a core electron taken out of one atom in a supercell of 88 atoms, and the valence electrons relaxed (ΔSCF)", "program": "dft", "known_error": "We have set no line with a U against a measurement. Without one, r²SCAN's own energies in crystals with a gap were usually too high, by up to 1.3 eV for a 1s line and 3.8 for others."}, "notes": ["The spins were started in the crystal's antiferromagnetic order.", "Counted from the valence band's top, an energy tells as much of that top as of the atom's charge, and a spectrum that is counted from the Fermi level would lie higher.", "The sites of O are numbered as the structure lists them, and a value without a site is the mean over its atoms.", "The energies are the calculation's own, with no measured line to set their scale. In the supercell, the DFT code's search for a lower state of the electrons was off. Satellites, vibrations and surfaces are left out.", "The remaining notes are on the crystal's structure and ground state.", "In our tests on oxides, the gap in r²SCAN with a U missed measured ones by 0.5 eV on average, and was about as often too wide as too narrow.", "r²SCAN+U can choose the wrong magnetic order, or give one to a crystal that really has none."], "values": {"binding_energy_from_the_valence_band_top_eV": 528.57, "binding_energy_from_the_valence_band_top_by_site_eV": {"O1": 529.35, "O2": 527.98, "O3": 528.91}, "counted_from": "the valence band's top"}, "structure": {"cell": {"a": 8.03, "c": 6.871}, "sites": [["Fe", "9b", 0.1298, 0.8702, 0], ["P", "3a", 0, 0, 0.5922], ["O", "3a", 0, 0, 0.8223], ["O", "9b", 0.2066, 0.7934, 0.7745], ["O", "9b", 0.2283, 0.7717, 0.1966]], "relaxed_in": "r²SCAN+U (U = 2.5 eV on Fe)", "starting_structure": "a measured one from the Crystallography Open Database"}, "ground_state": {"method": "r²SCAN+U", "program": "dft", "energy_above_hull_meV_per_atom": 6, "magnetic_order": "antiferromagnetic"}, "notes_on_the_results": {"notes": ["The same calculation in plain r²SCAN gives a mean of 528.94 eV.", "The hole leaves the supercell charged. The DFT code adds 0.38 eV for its periodic images, with the electrons' permittivity of 5.2 to 5.6 that it gives in PBEsol+U."]}, "run_times": {"this_property": ["r²SCAN+U single point (22 atoms, 16 k-points, spin-polarised): 12 s on 4 vCPUs (AMD EPYC).", "PBEsol+U DFPT permittivity and Born charges with their ground state (22 atoms, 80 k-points, further k-points of its own for the field's response, spin-polarised): 36 s on 16 vCPUs (AMD EPYC).", "pydefect, image-charge correction: 2 s on 4 vCPUs (AMD EPYC).", "r²SCAN+U ΔSCF core-level binding energy from a ground state and a core-hole run, 3 runs (88 atoms, 4 k-points, spin-polarised): 2.7 to 2.8 min each on 16 vCPUs (AMD EPYC), summing to 8.3 min.", "r²SCAN single point (22 atoms, 16 k-points, spin-polarised): 11 s on 4 vCPUs (AMD EPYC).", "r²SCAN ΔSCF core-level binding energy from a ground state and a core-hole run, 3 runs (88 atoms, 4 k-points, spin-polarised): 2.4 to 3.3 min each on 16 vCPUs (AMD EPYC), summing to 8.2 min.", "Together these used 4.6 vCPU-hours."]}}